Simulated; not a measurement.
{"formula": "BaCu(CO3)F2", "space_group": "Pbcm", "property": "pair of antisites", "of": {"defect": "Ba and Cu on each other's sites", "ends_as": "another defect, in which an exchanged atom lies far from the site that it was given", "charge": 0}, "method": {"name": "r²SCAN supercell, relaxed in a fixed cell", "program": "dft", "known_error": "It wasn't checked against measurement; in our tests larger cells changed it by up to 0.52 eV, and may change it by more where the two atoms aren't neighbours or leave their sites."}, "notes": ["Two nearby atoms of unlike elements, from among Ba and Cu, were exchanged in a ferromagnetic supercell of 128 atoms that repeats every 12.8 Å, and all atoms were relaxed in the fixed cell.", "Only the neutral defect was calculated, though in a crystal with a gap a charged one may cost less.", "The remaining notes are on the crystal's structure and ground state.", "r²SCAN can choose the wrong magnetic order, or give one to a crystal that really has none."], "caution": "The crystal's structure or ground state is in some doubt; see the notes after the results.", "values": {"energy_to_exchange_two_nearby_atoms_eV": 4.06}, "structure": {"cell": {"a": 4.91, "b": 8.521, "c": 9.537}, "sites": [["Ba", "4c", 0.2262, 0.25, 0], ["Cu", "4d", 0.256, 0.5868, 0.25], ["C", "4d", 0.2908, 0.9165, 0.25], ["O", "4d", 0.1185, 0.803, 0.25], ["O", "4d", 0.2105, 0.0577, 0.25], ["O", "4d", 0.4509, 0.3847, 0.25], ["F", "8e", 0.2605, 0.5854, 0.0495]], "relaxed_in": "r²SCAN", "starting_structure": "a measured one from the Crystallography Open Database"}, "ground_state": {"method": "r²SCAN", "program": "dft", "energy_above_hull_meV_per_atom": 0, "magnetic_order": "ferromagnetic", "kind_of_order_is_decided_in_this_method": false}, "notes_on_the_results": {"notes": ["The cheapest pair that stays exchanged is Ba–Cu (3.64 Å), whose exchange takes 4.06 eV.", "The exchanged Cu ends 1.2 Å and the exchanged Ba ends 1.0 Å from the site that it was given, so the energy is that of what the swap turns into, and not of a plain pair of antisites. The distances that shorten by 0.4 Å or more, to under 3.6 Å, are 1 Cu–F from 2.81 to 1.77 Å, 1 Cu–O from 2.89 to 1.89 Å, 1 Cu–O from 2.63 to 1.97 Å, 1 Cu–Cu from 3.75 to 2.83 Å, 1 Cu–O from 2.87 to 2.18 Å, 1 Ba–F from 3.99 to 3.02 Å and 28 more, which may include new bonds. In all, 1 Cu, 1 Ba, 2 O and 1 F move by 0.8 to 2.8 Å.", "The exchanged atoms' moments: Cu −0.7 μB, against +0.7 on its own site. Each is counted in a sphere whose size follows the atom's shortest bond, so part of a change can come from that. It changes the crystal's net moment by −2.00 μB. The crystal's gap in r²SCAN is 1.23 eV, and the swap leaves 1.0 empty states in it, about 0.7 eV above the valence band. Its filled levels lie up to about 0.2 eV above the valence band.", "A learned potential (PET-OMat) gave DFT its first guesses, and found no other low minimum by pushing the atoms around this pair, leaving aside any in which it goes back. Also relaxed: Ba–Cu (3.73 Å), 0.91 eV higher. Ba–Cu (3.75 Å) doesn't count, since on relaxing one of the two atoms goes back to its own site.", "The remaining notes are on the crystal's structure and ground state.", "The magnetic order is undecided, since the lowest states are too close to rank with confidence.", "Without a U, the gap in r²SCAN of a compound with moments on an open d shell can be several times too narrow."]}, "run_times": {"this_property": ["The learned potential PET-OMat, relaxations of a supercell with an antisite pair (128 atoms, 3 defect positions): 3.2 min on 16 vCPUs (Intel Xeon).", "r²SCAN relaxation in a fixed cell, 5 runs (128 atoms, 4 k-points, spin-polarised): from 96 s (8 steps) to 3.4 min (19 steps) on 16 vCPUs, summing to 15 min.", "r²SCAN single point, 7 runs (spin-polarised): from 40 s (128 atoms, 4 k-points) to 5.7 min (128 atoms, 16 k-points) on 16 vCPUs, summing to 14 min.", "r²SCAN single point (32 atoms, 16 k-points, spin-polarised): 24 s on 4 vCPUs (Intel Xeon).", "Together these used 8.5 vCPU-hours.", "Its runs, timed or not, include those on the perfect crystal."]}}